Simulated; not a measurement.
{"formula": "CuCrHfS4", "space_group": "P2/m", "property": "magnetic ground state among collinear orders", "method": {"name": "r²SCAN", "program": "dft", "known_error": "On insulators without a U in our tests, it told rightly whether a magnet has a net moment or is an antiferromagnet in 124 of 135, missed measured ordered moments by 0.4 μB on average, and gave an order to 9 of 22 that really have none. Its competing phases and elements may have used any of our builds. Put on one zero, their energies agreed within 0.13 meV per atom in nine of ten, but about one magnetic run in fifty ended in another state."}, "notes": ["The moments are spins alone, and a site's is that within a sphere whose radius is about 0.4 of its atom's shortest bond.", "A label such as S3 counts that element's sites, in the structure's order.", "The values with spin–orbit coupling rest on a further run, with no atom moved and the spins started along c. All the others leave it out."], "caution": "Some of these results are doubtful; see the notes after them.", "values": {"magnetic_order": "antiferromagnetic", "kind_of_order_is_decided_in_this_method": true, "net_moment_μB_per_formula_unit": 0.0, "site_moments_μB": {"Cr": [2.74, -2.74], "S3": [0.04, -0.04]}, "with_spin_orbit": {"sizes_of_spin_moments_μB": {"Cr": 2.74}}, "without_it_on_the_same_k_points": {"sizes_of_spin_moments_μB": {"Cr": 2.74}}, "list_of_orders": [{"order": "the ground state's order (spins opposed in none of the Cr–Cr pairs at 3.60 Å, all at 5.95 Å, all at 6.09 Å and all at 6.25 Å)", "energy_meV_per_magnetic_atom": -10.2}, {"order": "spins opposed in none of the Cr–Cr pairs at 3.60 Å, none at 5.95 Å, all at 6.09 Å and all at 6.25 Å", "energy_meV_per_magnetic_atom": -10.1}, {"order": "spins opposed in none of the Cr–Cr pairs at 3.60 Å, all at 5.95 Å, all at 6.09 Å and none at 6.25 Å", "energy_meV_per_magnetic_atom": -9.6}, {"order": "spins opposed in none of the Cr–Cr pairs at 3.60 Å, none at 5.95 Å, all at 6.09 Å and none at 6.25 Å", "energy_meV_per_magnetic_atom": -9.6}, {"order": "parallel spins", "energy_meV_per_magnetic_atom": 0}, {"order": "spins opposed in all of the Cr–Cr pairs at 3.60 Å, all at 5.95 Å, none at 6.09 Å and none at 6.25 Å", "energy_meV_per_magnetic_atom": 6.4}]}, "structure": {"cell": {"a": 6.089, "b": 3.598, "c": 12.14, "beta": 98.19}, "sites": [["Cu", "1a", 0, 0, 0], ["Cu", "1h", 0.5, 0.5, 0.5], ["Cr", "2m", 0.0529, 0, 0.2476], ["Hf", "2n", 0.5484, 0.5, 0.24], ["S", "2m", 0.3383, 0, 0.121], ["S", "2m", 0.2471, 0, 0.6399], ["S", "2n", 0.1287, 0.5, 0.8696], ["S", "2n", 0.2343, 0.5, 0.3591]], "relaxed_in": "r²SCAN", "starting_structure": "a calculated one from the Materials Project"}, "ground_state": {"method": "r²SCAN", "program": "dft", "energy_above_hull_meV_per_atom": 88}, "notes_on_the_results": {"notes": ["By their coarse meshes of k-points, the list's energies can be several meV off.", "The crystal's relaxation moved far from the starting structure.", "The crystal lies 88 meV per atom above another structure of this formula, one from the Materials Project in space group Imma.", "Spins are parallel out to 3.60 Å, and opposed in all of the Cr–Cr pairs at 5.95 Å and in all at 6.09 Å. The spins form alternating (1 0 −2) layers, 4.6 Å apart.", "This is the lowest state found from 22 collinear starts. The list's distances and energies, per Cr, are from rougher runs with fewer k-points, on the structure relaxed from parallel spins. With the full k-points, and relaxed only where that promised a gain, this state lies 9.7 meV per Cr below parallel spins. Relaxing this order promised next to no gain, so its structure is the one to which the parallel start relaxed. The list leaves out further states, from −2.5 up.", "Without a U, the gap in r²SCAN of a compound with moments on an open d shell can be several times too narrow."]}}